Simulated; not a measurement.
{"formula": "Rb2SnSeS2", "space_group": "C2/m", "property": "electric field gradients and quadrupole couplings", "method": {"name": "r²SCAN+rVV10", "program": "dft", "known_error": "In our tests on 74 crystals, 83 quadrupole couplings of various elements lay typically 10% from the measured ones, and within 25% four times in five, though small ones can be far off."}, "notes": ["The gradients are for atoms at rest. Vzz is the tensor's principal value of largest size. A coupling is the size of eQVzz/h, for the isotope's tabulated quadrupole moment Q (Stone, IAEA, INDC(NDS)-0833, 2021). A site's number counts its element's sites in the structure's order.", "Spin–orbit coupling is left out, which can move the gradients at and beside Sn. In our tests it moved some heavy elements' by next to nothing, and Bi's in Bi₂Se₃ by over half.", "The remaining notes are on the crystal's structure and ground state.", "The gap in r²SCAN+rVV10 is typically 20 to 30% too narrow, by our tests."], "caution": "Some of these results are doubtful; see the notes after them.", "structure": {"cell": {"a": 13.99, "b": 7.031, "c": 10.018, "beta": 125.85}, "sites": [["Rb", "4i", 0.0781, 0, 0.3639], ["Rb", "4i", 0.3002, 0, 0.1711], ["Sn", "4i", 0.3748, 0, 0.8071], ["Se", "4i", 0.3858, 0, 0.5705], ["S", "4g", 0, 0.2415, 0], ["S", "4i", 0.1938, 0, 0.7711]], "relaxed_in": "r²SCAN+rVV10", "starting_structure": "a calculated one, made by putting other elements into a structure from the Materials Project or the Crystallography Open Database and relaxing it with the learned potential PET-OMat"}, "values": {"sites": {"Rb1": {"Vzz_1e21_V_per_m2": 2.19, "asymmetry": 0.05, "Vzz_axis": "at 54° to its shortest bond (to S)", "isotope": "87Rb", "quadrupole_coupling_size_MHz": 7.07, "highest_NQR_line_MHz": 3.53}, "Rb2": {"Vzz_1e21_V_per_m2": 3.11, "asymmetry": 0.52, "Vzz_axis": "along a", "isotope": "87Rb", "quadrupole_coupling_size_MHz": 10.0, "highest_NQR_line_MHz": 5.24}, "Sn": {"Vzz_1e21_V_per_m2": -13.8, "asymmetry": 0.84}, "Se": {"Vzz_1e21_V_per_m2": 39.1, "asymmetry": 0.03}, "S1": {"Vzz_1e21_V_per_m2": -12.7, "asymmetry": 0.45, "isotope": "33S", "quadrupole_coupling_size_MHz": 21.3, "highest_NQR_line_MHz": 11.0}, "S2": {"Vzz_1e21_V_per_m2": 15.7, "asymmetry": 0.13, "isotope": "33S", "quadrupole_coupling_size_MHz": 26.3, "highest_NQR_line_MHz": 13.2}}}, "ground_state": {"method": "r²SCAN+rVV10", "program": "dft", "energy_above_hull_meV_per_atom": 0, "magnetic_order": "none"}, "notes_on_the_results": {"notes": ["Where the asymmetry is near 1, Vzz's sign and axis say little."]}, "run_times": {"this_property": ["r²SCAN+rVV10 single point with electric field gradients (12 atoms, 108 k-points): 14 s on 16 vCPUs (Intel Xeon)."]}}